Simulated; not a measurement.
{"formula": "NaMnO2", "space_group": "Pmmn", "property": "lattice thermal conductivity", "of": {"temperature_K": 600}, "method": {"name": "the phonons' Boltzmann equation with three-phonon, four-phonon and isotope scattering but none by spins, and wave-like tunnelling between branches, on forces from r²SCAN+U", "program": "The DFT code, phono3py 4.13 and FourPhonon 1.3, with our own scripts for the force constants", "known_error": "In our test of r²SCAN near 300 K on 7 crystals with such strongly damped phonons, it was typically a factor of 1.4 from the measured value, and mostly too low. None of those was a metal or a magnet, or held hydrogen."}, "notes": ["The conductivity is a mean over directions, for the perfect lattice as it is at 0 K, whether or not that survives to this temperature.", "The force constants were fitted to the forces in 68 randomly displaced supercells, with Born charges found by perturbation theory with PBEsol+U, on the crystal as relaxed in that, with a U of 3.9 eV on Mn.", "The strongest bonds set the cubic forces' share, which says little of a loosely held atom.", "The carriers' medians are weighted by the heat that each mode carries, and that of the free path needn't be the product of the other two. These medians follow whichever modes still carry the heat, so more scattering can raise them.", "The carriers' speed along a direction is only its part that way, and the figures that name no direction are of the mean.", "Branches are counted from the lowest at each wavevector.", "The phonons' mesh has 1,309 wavevectors, and a listed mode's share of the heat is that of all its equivalent wavevectors together. The modes nearest Γ also stand for the longer waves that the mesh misses, so their shares, and those of the lowest frequencies, depend on the mesh. The four-phonon rates are sampled at random, so the lifetime and share of a mode that is scattered mostly that way can be far off.", "Tunnelling between branches is in the conductivity, and is left out of the shares of the heat and of the medians.", "An element's sites are numbered in the order in which the structure lists them.", "The heat capacity and the diffusivity too are the vibrations' alone.", "Wavevectors q are in the reciprocal axes of the conventional cell.", "The remaining notes are on the crystal's structure and ground state.", "In our tests on oxides, the gap in r²SCAN with a U missed measured ones by 0.5 eV on average, and was about as often too wide as too narrow.", "r²SCAN+U can choose the wrong magnetic order, or give one to a crystal that really has none."], "caution": "Some of these results are doubtful; see the notes after them.", "values": {"conductivity_W_per_m_K": 5.6, "conductivity_by_axis_W_per_m_K": {"a": 11, "b": 3.1, "c": 3.0}, "isotopically_pure_conductivity_W_per_m_K": 5.6, "conductivity_in_100_nm_grains_W_per_m_K": 4.7, "conductivity_by_axis_within_one_100_nm_grain_W_per_m_K": {"a": 9.2, "b": 2.4, "c": 2.3}, "frequency_below_which_heat_is_carried_in_100_nm_grains_cm-1": {"50%": 180, "90%": 517}, "percent_of_heat_by_the_lowest_three_branches_in_100_nm_grains": 43, "lattice_thermal_diffusivity_mm2_per_s": 1.6, "isochoric_heat_capacity_MJ_per_m3_K": 3.6, "heat_carriers": {"median_free_path_nm": 5.3, "median_speed_km_per_s": 3.7, "median_lifetime_ps": 1.3, "percent_of_heat_capacity_that_carries_half_the_heat": 2.5}, "heat_carriers_along_the_best_direction": {"median_speed_km_per_s": 3.5, "median_lifetime_ps": 1.0, "percent_of_heat_capacity_that_carries_half_the_heat": 3.0}, "heat_carriers_along_the_worst_direction": {"median_speed_km_per_s": 3.1, "median_lifetime_ps": 4.7, "percent_of_heat_capacity_that_carries_half_the_heat": 0.18}, "frequency_below_which_heat_is_carried_cm-1": {"50%": 144, "90%": 493}, "percent_of_heat_by_frequency_cm-1": {"0 to 100": 42, "100 to 200": 22, "200 to 300": 16, "300 to 400": 7, "400 to 500": 3, "500 to 600": 7, "over 600": 3}, "percent_of_heat_by_branch": {"1": 15, "2": 17, "3": 21, "4": 4, "5": 5, "6": 4, "7 to 24": 35}, "modes_that_carry_the_most_heat": [{"branch": 3, "at": "q = (1/17, 0, 0)", "equivalent_wavevectors": 2, "frequency_cm-1": 62, "speed_km_per_s": 8.9, "lifetime_ps": 25, "percent_of_heat": 5.2}, {"branch": 3, "at": "q = (1/17, 1/11, 0)", "equivalent_wavevectors": 4, "frequency_cm-1": 68, "speed_km_per_s": 8.2, "lifetime_ps": 11, "percent_of_heat": 3.3}, {"branch": 2, "at": "q = (1/17, 1/11, 1/7)", "equivalent_wavevectors": 8, "frequency_cm-1": 56, "speed_km_per_s": 4.6, "lifetime_ps": 15, "percent_of_heat": 2.6}, {"branch": 2, "at": "q = (1/17, 0, 1/7)", "equivalent_wavevectors": 4, "frequency_cm-1": 50, "speed_km_per_s": 4.7, "lifetime_ps": 19, "percent_of_heat": 2.0}, {"branch": 1, "at": "q = (1/17, 0, 0)", "equivalent_wavevectors": 2, "frequency_cm-1": 24, "speed_km_per_s": 3.5, "lifetime_ps": 60, "percent_of_heat": 2.0}, {"branch": 1, "at": "q = (0, 1/11, 0)", "equivalent_wavevectors": 2, "frequency_cm-1": 22, "speed_km_per_s": 3.5, "lifetime_ps": 66, "percent_of_heat": 1.9}, {"branch": 2, "at": "q = (0, 1/11, 0)", "equivalent_wavevectors": 2, "frequency_cm-1": 25, "speed_km_per_s": 3.9, "lifetime_ps": 50, "percent_of_heat": 1.8}, {"branch": 1, "at": "q = (1/17, 0, 1/7)", "equivalent_wavevectors": 4, "frequency_cm-1": 37, "speed_km_per_s": 3.6, "lifetime_ps": 24, "percent_of_heat": 1.5}], "heat_capacity_weighted_anharmonic_linewidth_percent_of_frequency": 6.0, "that_linewidth_without_four_phonon_scattering_percent": 3.6, "cubic_forces_at_classical_thermal_displacements_percent_of_harmonic": 22, "four_phonon_percent_of_heat_carrying_phonons_scattering": 26, "tunnelling_percent_of_conductivity": 10}, "structure": {"origin_choice": 2, "cell": {"a": 2.865, "b": 4.772, "c": 6.306}, "sites": [["Na", "2a", 0.25, 0.25, 0.122], ["Mn", "2a", 0.25, 0.25, 0.6238], ["O", "2b", 0.25, 0.75, 0.1727], ["O", "2b", 0.25, 0.75, 0.5839]], "relaxed_in": "r²SCAN+U (U = 1.7 eV on Mn)", "starting_structure": "a measured one from the Crystallography Open Database"}, "ground_state": {"method": "r²SCAN+U", "program": "dft", "energy_above_hull_meV_per_atom": 0, "magnetic_order": "antiferromagnetic"}, "notes_on_the_results": {"notes": ["The forces are those of the antiferromagnetic state that was calculated, at 0 K. Its spins or orbitals then have less symmetry than the crystal, so the fit averages the force constants over their domains, and misses the harmonic forces by 2.2%. Heat that the spins carry is left out, and so is their scattering of phonons. That scattering would lower the lattice's part, above all where the spins are disordered. In our test at 300 K, MnF₂, MnO and MnTe, and NiO and Fe₂O₃ with a U, came out at 0.7 to 1.4 times their measured conductivities, but Cr₂O₃ at 3.4 times.", "The conductivity would be 52% higher without four-phonon scattering, and 2% lower in the relaxation-time approximation.", "Our own correction for the longest sound waves, which phono3py's mesh samples poorly, gives 9% of the conductivity.", "The grains' walls are taken to scatter every phonon. The conductivity in grains includes 0.55 W/(m K) of tunnelling, which was calculated again with the walls' scattering added to the modes' widths. The values by axis within one grain include tunnelling.", "Tunnelling isn't calculated again for the mean values without four-phonon scattering and with one isotope of each element, but is held at 0.55 W/(m K).", "By the fitted force constants, the lowest optical mode at Γ is 124 cm⁻¹, moving the atoms mostly along b, with 84% of its kinetic energy on O (84% on O2) and 15% on Mn; and the lowest mode of the waves that double the cell, at q = (0, 0, 1/2), is 83 cm⁻¹, moving the atoms mostly along b, with 59% of its kinetic energy on Mn and 36% on O (27% on O2). A mode can be low because its atoms are heavy, so these shares needn't show which atom is held most loosely.", "At 600 K its phonons are strongly damped. Heat then also shifts their frequencies, which is left out, and can change the value by a third or more.", "A separate calculation of its harmonic spectrum, by frozen waves, found no imaginary mode at its own wavevectors."]}, "run_times": {"this_property": ["Drawing of randomly displaced supercells: 2 s on 4 vCPUs (AMD EPYC).", "r²SCAN+U single point, 72 runs (spin-polarised): from 27 s (48 atoms, 2×2×2 k-mesh) to 7.2 min (64 atoms, 2×2×2 k-mesh) on 4 vCPUs, summing to 99 min.", "PBEsol+U single point, 5 runs (16 atoms, spin-polarised): from 4 s (32 k-points, light settings) to 21 s (216 k-points) on 4 vCPUs, summing to 51 s.", "PBEsol+U search for the lowest filling of the orbitals, 2 runs (16 atoms, 20 k-points, spin-polarised, light settings): 3 s each on 4 vCPUs (Intel Xeon 6975P-C).", "PBEsol+U relaxation (16 atoms, 60 k-points, spin-polarised, 6 steps): 22 s on 4 vCPUs (Intel Xeon Platinum 8488C).", "PBEsol+U single point with band energies, 3 runs (16 atoms, 216 k-points, spin-polarised): from 19 s (bands at 15 k-points) to 57 s (bands at 130 k-points) on 4 vCPUs, summing to 1.8 min.", "PBEsol+U DFPT permittivity and Born charges with their ground state (16 atoms, 5×5×5 k-mesh, 6×6×6 k-mesh for the field's response in a reduced basis, spin-polarised): 1.9 min on one H100 GPU.", "phono3py and FourPhonon, phonon Boltzmann transport with three-phonon scattering and randomly sampled four-phonon processes, after a fit of force constants to given forces (8 atoms, 1,309 three-phonon q-points): 4.4 min on 16 vCPUs (Intel Xeon).", "Together these used 8.0 vCPU-hours and 1.9 min of an H100."]}}